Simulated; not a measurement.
{"formula": "PtAu2F8", "space_group": "P-1", "property": "one free layer's structure and bands, and the energy to peel it off the crystal", "method": {"name": "r²SCAN+rVV10", "program": "dft", "known_error": "Layers with moments or a Hubbard U are all but untested against measurement, and in our tests of r²SCAN+rVV10 on others its exfoliation energies lay within the wide scatter of measurements for three crystals and 35% under the one measurement for a fourth, and of gapless layers only graphene has been compared, whose work function it put 0.3 eV too low."}, "notes": ["Energies are for each Å² that the layer has in the crystal.", "The layer's values leave out spin–orbit coupling.", "Without a Hubbard U, r²SCAN can turn an insulating oxide or halide with moments into a metal, so the real layer may have a gap.", "The layer was relaxed with about 14 Å of vacuum between its images, keeping its symmetry, and wasn't tested for distortions or unstable vibrations.", "The space group and the ground state are the bulk crystal's, as are the sizes of the errors in the later notes, though their warnings about the method hold for the layer too."], "caution": "Some of these results are doubtful; see the notes after them.", "values": {"exfoliation_energy_meV_per_Å2": null, "exfoliation_energy_without_relaxing_the_layer_meV_per_Å2": 39.5, "layer_band_gap_eV": null, "layer_spacing_in_the_crystal_Å": 3.69, "shortest_contact_between_layers_Å": 2.52}, "structure": {"free_layer": {"layer_group_in_its_standard_setting": "p-1", "cell": {"a": 5.449, "b": 6.883, "gamma": 88.07}, "columns": ["element", "x", "y", "height_Å", "moment_within_its_sphere_μB"], "atoms": [["Pt", 0.0, 0.0, 0.0, -0.11], ["Au", 0.2164, 0.4355, -0.261, 0.1], ["Au", 0.7836, 0.5645, 0.261, 0.1], ["F", 0.0563, 0.2153, -1.237, 0.01], ["F", 0.1433, 0.8127, -1.219, -0.03], ["F", 0.692, 0.9324, -0.758, -0.05], ["F", 0.6011, 0.3672, -0.736, 0.03], ["F", 0.3989, 0.6328, 0.736, 0.03], ["F", 0.308, 0.0677, 0.758, -0.05], ["F", 0.8567, 0.1872, 1.219, -0.03], ["F", 0.9437, 0.7847, 1.237, 0.01]], "relaxed_in": "r²SCAN+rVV10"}, "bulk_crystal": {"cell": {"a": 5.386, "b": 5.648, "c": 6.161, "alpha": 82.35, "beta": 76.6, "gamma": 56.22}, "sites": [["Pt", "1a", 0, 0, 0], ["Au", "2i", 0.2531, 0.5163, 0.5904], ["F", "2i", 0.1634, 0.93, 0.2663], ["F", "2i", 0.2153, 0.4015, 0.32], ["F", "2i", 0.2862, 0.614, 0.8807], ["F", "2i", 0.2661, 0.1193, 0.8391]], "relaxed_in": "r²SCAN+rVV10", "starting_structure": "a calculated one from the Alexandria database"}}, "ground_state": {"method": "r²SCAN+rVV10", "program": "dft", "energy_above_hull_meV_per_atom": 46, "magnetic_order": "none"}, "notes_on_the_results": {"notes": ["The state of the free layer is in doubt, since its cell was still changing at our limit on its steps. So the relaxed layer's figures are unreliable, and none is given as a value. Its structure is given as its runs left it.", "The layer changes its shape when it's freed, with atoms moving by up to 1.2 Å.", "The layer is a half-metal, whose Fermi level lies in the gap of one spin.", "Unlike the crystal, the free layer has moments, from a start with parallel spins, which alone was tried.", "The shortest contact between the crystal's layers is Au–F, which may be partly a chemical bond, unlike those in the van der Waals crystals of our tests.", "The remaining notes are on the crystal's structure and ground state.", "In r²SCAN+rVV10, a gap as narrow as this crystal's is often half the real one, or less."]}, "run_times": {"this_property": ["r²SCAN+rVV10 single point, 16 runs (11 atoms): from 9 s (240 k-points) to 27 s (80 k-points, spin-polarised, cell with vacuum) on 16 vCPUs (AMD EPYC), summing to 3.4 min.", "r²SCAN+rVV10 single point (11 atoms, 24 k-points, cell with vacuum): 21 s on 4 vCPUs (AMD EPYC).", "r²SCAN+rVV10 relaxation in a fixed cell, 12 runs (11 atoms, 24 k-points, spin-polarised, cell with vacuum): from 20 s (5 steps) to 32 s (7 steps) on 16 vCPUs (AMD EPYC), summing to 4.8 min.", "r²SCAN+rVV10 single point with band energies, 2 runs (11 atoms, 80 k-points, spin-polarised, cell with vacuum): 34 s (bands at 28 k-points) and 50 s (bands at 194 k-points) on 16 vCPUs (AMD EPYC).", "Together these used 2.6 vCPU-hours."]}}